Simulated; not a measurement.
{"step": "Pt(CH2CHCH2)2* → Pt(CH2CHCH2)(CH2CHCH)* + H*", "covered_by": "Pt*, 28 in the cell, or 17.7 a nm²", "face": "PtSi(011)", "about": "Part of a network of reactions for the thermal atomic layer deposition of PtSi on itself. The slab was cut from the crystal at rev-vdW-DF2's lattice (a = 5.657, b = 3.626, c = 5.967 Å), and is 8.2 Å thick, with its lowest 50% of atoms held and Si outermost. In rev-vdW-DF2 it had the lowest surface energy of 37 endings of 9 low-index faces that aren't polar, each in its smallest cell, at chemical potentials midway between those of the film's equilibria with its two neighbouring solids. In rev-vdW-DF2's tests of this slab with Cl, CO and an adatom, a finer k-mesh than the energies' moved an energy of adsorption by up to 0.02 eV (1.4%), and more held layers by 0.11 eV (9.7%), where the percentages are of those energies' mean size.", "method": "Plane-wave PAW DFT in our DFT code. rev-vdW-DF2 made the structures and vibrations, from starts that learned potentials proposed, and r²SCAN+rVV10, optB88-vdW and RPBE are single points on those structures. optB88-vdW is close kin to rev-vdW-DF2, so their agreement shows little. RPBE has no dispersion, so it binds large fragments too weakly, to the slab and to each other. A star marks what is adsorbed. Energies are electronic, with no zero-point energy unless they say so. PET-MAD ran with D3 dispersion. The slab is Pt48Si48, with its lowest 48 atoms held, in a cell of 1.58 nm² by 27.5 Å, with a dipole correction. Its k-mesh is 2×2 shifted for structures and 2×2 shifted for energies, which are extrapolated from a Gaussian smearing of 0.2 eV. Each energy had a search for lower electronic states. rev-vdW-DF2's also tested for a magnet, and the other methods have spin only where it found one. In a bond or a structure the slab's atoms are marked (s) and the layer's (l), and z is from the slab's highest atom under the layer alone. Atoms count as bonded within 1.22 times the sum of their covalent radii plus 0.1 Å, and hollows of different stacking aren't told apart. Wavenumbers are with the slab held still, so by the reduced mass the stretch of a bond to one of its atoms is too low, by up to about half where that atom is much the lighter. The layer is held still too, so the stretch of a heavy atom's bond to one of its light atoms can be several times too low. The layer serves as the surface. Its atoms stay near their places in the lowest arrangement found in which all touch the slab, and none of the slab's moves by over about 1.8 Å. Each energy is taken against that layer alone. Whatever the equation names is added to the whole layer. Whether such a layer would form, or last at a process's temperature, isn't tested here. Each reactant and product is at its lowest found, in a cell of its own with the whole layer.", "the_layer_alone_in_rev-vdW-DF2": {"copies_by_their_bonds": {"Pt to 1 Si": 14, "Pt to 1 Pt and 2 Si": 4, "Pt to 2 Pt and 1 Si": 4, "Pt to 1 Pt and 1 Si": 4, "Pt to 3 Pt and 2 Si": 2}, "contacts_of_bonding_length_between_copies": {"Pt–Pt": 84}, "it_rebuilds_the_face": "It moves atoms of the slab by up to about 1.1 Å."}, "search": "The learned potential PET-MAD began 18 scans and 40 guesses with the bonds half made, and refined the lowest. DFT tried 3 of its lowest paths, and a lower one may exist. Moves between sites are taken to be faster than the step.", "known_errors": ["Against 15 barriers of small molecules on Ru, Rh, Ir and NiAl, derived from measurements (three are those of functionals that match molecular beams, one of them RPBE), the mean absolute error was 0.41 eV (46% of the mean size) in rev-vdW-DF2, 0.50 (55%) in r²SCAN+rVV10, 0.35 (39%) in optB88-vdW and 0.16 (18%) in RPBE. On average rev-vdW-DF2 put the 7 from the gas 0.56 eV (77%) too low, the 5 splittings on the surface 0.29 eV (31%) too low and the 3 recombinations 0.28 eV (22%) too high. In rev-vdW-DF2, 29 differences between them of over 0.2 eV (0.87 on average) were 58% off, and 86% had the right sign. So rev-vdW-DF2 missed our pass mark (0.2 eV and 25%, with differences under 50% off and 85% right in sign). RPBE met it. Trends between faces are barely tested. No measured case had a halogen, a precursor or a large ligand, or was on Mo or a silicide.", "In all 26 whole reactions that were checked against tabulated enthalpies (of metal halides, carbonyls and RuO₄), all four methods put the way from the gaseous precursor to the film too far uphill, by a mean 1.6 to 1.9 eV a molecule (47% to 57% of the mean size). Their spread doesn't show this error, and how it's shared among the steps is unknown.", "That check is of clean faces. Among spectators only two values were checked, water's binding among O on Ru and CO's barrier to burning among O on Rh (with 0.44 of a layer, against the measured 0.5), and the mean absolute error was 0.18 eV (20% of the mean size) in rev-vdW-DF2, 0.33 (37%) in r²SCAN+rVV10, 0.18 (21%) in optB88-vdW and 0.27 (30%) in RPBE. These are too few for a pass.", "A lower arrangement may exist. A fragment that is no step's reactant has seldom had such a start.", "Of 161 random states and tops on covered faces, a search twice as long from another seed found one lower by over 0.1 eV for 29 (18%), by 1.12 eV at most, and only a higher one for 25. It found one for 1 of the 2 that had none.", "In 14 random cases with no spin in the narrower cells, VASP's r²SCAN+rVV10 gave the saddles' heights over their two ends within 0.008 eV of this program's on average (1.0% of their mean size), and 0.04 eV at worst."], "outcome": "The top is a saddle that was converged on DFT's forces, with a negative curvature along its mode. DFT relaxations from its two sides gave the structures before and after it. Those could stop at 0.05 eV/Å, so either may be a shelf and no true minimum. It's the highest point of a path of several stages, not all of which DFT followed.", "top_above_the_reactants_eV": {"covered": {"r²SCAN+rVV10": 1.34, "optB88-vdW": 1.41, "RPBE": 1.44}, "clean": {"rev-vdW-DF2": 0.97, "r²SCAN+rVV10": 1.0, "optB88-vdW": 1.03, "RPBE": 0.95}}, "top_above_the_free_molecule_eV": {"covered": {"r²SCAN+rVV10": -2.31, "optB88-vdW": -1.95, "RPBE": -0.07, "signs": "agree"}, "clean": {"rev-vdW-DF2": -2.91, "r²SCAN+rVV10": -3.45, "optB88-vdW": -2.9, "RPBE": -1.46}}, "rise_of_the_top_from_the_clean_face_eV": {"r²SCAN+rVV10": 1.14, "optB88-vdW": 0.95, "RPBE": 1.4, "signs": "agree"}, "rates": {"about": "By transition-state theory, at kT/h over the highest in free energy of the top and the two sides, with no tunnelling, diffusion or count of equivalent paths. Where two fragments meet, a constant is per site, and is to be multiplied by both coverages. The adsorbate's atoms vibrate harmonically on a rigid slab, with imaginary modes and those under 50 cm⁻¹ raised to that, which understates the entropy of what is loosely bound. They leave out the layer's own vibrations and the entropy of its arrangements. The products apart have no energy here, so no rise to them is counted.", "°C": [200, 300, 400], "forward": {"rev-vdW-DF2_zero_point_change_to_the_top_eV": -0.17, "rev-vdW-DF2_prefactor_over_the_top_at_300_°C_per_s": "2.5e+12", "log10_rate_constant_per_s": {"rev-vdW-DF2": [0.2, 2.4, 3.9], "r²SCAN+rVV10": [-0.2, 2.1, 3.6], "optB88-vdW": [-0.9, 1.5, 3.1], "RPBE": [-1.2, 1.2, 2.9], "range": [1.4, 1.2, 1.0], "range_without_RPBE": [1.1, 0.9, 0.8]}}, "from_the_gas": {"about": "Of an ideal gas that is trapped at every collision, and then either leaves or takes this step, on 15 sites a nm².", "collisions_per_site_and_s_at_10_Pa": [4800.0, 4400.0, 4100.0], "log10_chance_per_collision": {"rev-vdW-DF2": [0.0, 0.0, 0.0], "r²SCAN+rVV10": [0.0, 0.0, 0.0], "optB88-vdW": [0.0, 0.0, 0.0], "RPBE": [-3.2, -3.5, -3.6], "range": [3.2, 3.5, 3.6], "range_without_RPBE": [0.0, 0.0, 0.0]}}}, "in_rev-vdW-DF2": {"apart": {"Pt(CH2CHCH2)2*": "Pt to 5 Pt; C to 1 Pt (×4)", "H*": "H to 2 Pt"}, "along_the_path": {"before": {"eV_against_the_top_on_the_structures_mesh": -0.99, "parting_C10–H11_Å": 1.1, "bonded": "Pt to 5 Pt; C to 1 Pt (×2)"}, "top": {"eV_against_the_top_on_the_structures_mesh": 0.0, "parting_C10–H11_Å": 1.54, "bonded": "Pt to 5 Pt; C to 1 Pt (×3); H to 2 Pt"}, "after": {"eV_against_the_top_on_the_structures_mesh": -0.25, "parting_C10–H11_Å": 2.29, "bonded": "Pt to 5 Pt; C to 1 Pt (×3); H to 2 Pt"}}, "at_the_top": {"bonds_to_the_slab_Å": {"Pt1–Pt(l)": [2.68, 2.68, 2.69, 2.79, 2.95], "C2–Pt(l)": [2.11], "C10–Pt(l)": [2.08], "H11–Pt(l)": [1.78, 1.94], "C15–Pt(l)": [2.13]}, "own_bonds_Å": {"Pt1–C5": 2.32, "C2–C5": 1.46, "Pt1–C7": 2.15, "C5–C7": 1.42, "Pt1–C10": 2.18, "Pt1–C13": 2.23, "C10–C13": 1.43, "C13–C15": 1.46}, "bader_charge_e": 0.19, "bader_charges_e": {"Pt1": 0.16, "C2": -0.05, "C5": -0.05, "C7": -0.06, "C10": -0.17, "C13": -0.04, "C15": -0.07}, "work_function_eV": {"the_layer_alone": 5.58, "with_it": 4.59}, "wavenumbers_cm-1": "752i 53 79 91 101 115 152 162 183 274 323 371 407 415 477 494 494 540 635 727 732 770 833 888 911 922 949 959 986 1013 1018 1067 1168 1170 1184 1201 1279 1361 1362 1388 1419 1463 2887 2953 3009 3021 3029 3034 3038 3054 3104", "structure_Å": "Pt1 0.00 0.00 3.34; C2 1.40 2.75 3.85; H3 1.10 3.79 3.65; H4 2.40 2.69 4.30; C5 0.39 1.95 4.53; H6 -0.61 2.38 4.63; C7 0.71 0.75 5.22; H8 0.05 0.40 6.02; H9 1.77 0.49 5.36; C10 -2.16 0.04 3.61; H11 -3.24 -0.44 2.63; H12 -2.58 0.86 4.20; C13 -1.67 -1.11 4.30; H14 -1.58 -1.01 5.39; C15 -1.64 -2.47 3.77; H16 -1.39 -3.23 4.52; H17 -2.56 -2.73 3.22; Pt(l) -0.03 -2.50 2.37; Pt(l) 1.57 1.74 2.01; Pt(l) -2.12 0.47 1.58; Pt(l) 0.33 -0.34 0.42; Pt(l) 2.25 -0.96 2.24; Pt(l) -4.23 -1.13 1.11"}}, "notes": ["Pt(CH2CHCH2)2* is bound differently on the clean face (Pt to 2 Pt and 1 Si; C to 1 Si (×2)), so the two faces' values are of unlike states.", "The two faces' tops are bound in unlike ways, so their difference includes a change of path."], "doubts": ["Some of these results are doubtful; see the notes after them."], "notes_on_the_results": {"doubts": ["Pt(CH2CHCH2)2* moves distant atoms of the slab or the layer by up to 0.49 Å, so its energy may include a change of the face itself."]}, "run_times": ["a search for a fragment's layers with the learned potential PET-MAD (128 atoms): 9,086 s on 16 vCPUs (AMD EPYC).", "anneals by molecular dynamics, and relaxations with a learned potential, and not DFT (124 atoms): 121 s on one shared H100.", "relaxations with a learned potential, and not DFT (124 atoms): 1 s on one shared H100.", "rev-vdW-DF2 relaxation of a slab in our DFT code, 5 runs (124 atoms): 181 to 484 s each on 16 vCPUs (AMD EPYC, Intel Xeon).", "rev-vdW-DF2 single point on a slab in our DFT code, with a search for lower electronic states, 4 runs (124 to 141 atoms): 82 to 1,051 s each on 16 vCPUs (AMD EPYC, Intel Xeon).", "a search for a fragment's poses with the learned potential PET-MAD (141 atoms): 2,514 s on 16 vCPUs (Intel Xeon).", "a search for a step's saddles with the learned potential PET-MAD, 2 runs (141 atoms): 1,785 to 1,916 s each on 16 vCPUs (Intel Xeon).", "rev-vdW-DF2 search for a saddle and its ends in our DFT code, with the learned potential PET-MAD choosing the steps (141 atoms): 15,596 s on 16 vCPUs (Intel Xeon).", "r²SCAN+rVV10 single point on a slab in our DFT code, with a search for lower electronic states, 2 runs (124 to 141 atoms): 465 to 641 s each on 16 vCPUs (Intel Xeon).", "optB88-vdW single point on a slab in our DFT code, with a search for lower electronic states, 2 runs (124 to 141 atoms): 150 to 184 s each on 16 vCPUs (Intel Xeon).", "RPBE single point on a slab in our DFT code, with a search for lower electronic states, 2 runs (124 to 141 atoms): 66 to 88 s each on 16 vCPUs (Intel Xeon).", "rev-vdW-DF2 force constants of an adsorbate by finite differences in our DFT code, 3 runs (141 atoms): 1,420 to 2,100 s each on 16 vCPUs (Intel Xeon)."]}